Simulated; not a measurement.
{"formula": "Ba4NTe2", "space_group": "I4/mmm", "property": "Bader charges", "method": {"name": "r²SCAN+rVV10, with Bader's analysis of the density", "program": "our DFT code", "known_error": "In our tests on over 100 crystals, our DFT code's and VASP's mean charges of an element differed by 0.01 e in the median, and by about 0.3 e at most, in perchlorates, where our DFT code's match a calculation with all the electrons."}, "notes": ["Sites are numbered by element in the order of the structure's list, and are given only where an element's atoms differ by 0.05 e or more.", "A Bader charge is not an oxidation state: in a salt it's usually smaller, and in an alloy it also counts how the atoms share the space.", "Our own script averages the atoms' charges, and gives any maximum of the density on a bond between two like atoms of a non-metal or metalloid to those atoms.", "Electrons between the atoms, as in an electride, count as an atom's unless the density has a maximum there.", "The values leave out spin–orbit coupling."], "structure": {"cell": {"a": 5.403, "c": 17.432}, "sites": [["Ba", "4c", 0, 0.5, 0], ["Ba", "4e", 0, 0, 0.1585], ["N", "2a", 0, 0, 0], ["Te", "4e", 0, 0, 0.3608]], "relaxed_in": "r²SCAN+rVV10", "starting_structure": "a calculated one from the Alexandria database"}, "values": {"mean_charges_e": {"Ba": 1.24, "N": -1.87, "Te": -1.55}, "charges_of_unlike_sites_e": {"Ba1": 1.22, "Ba2": 1.27}, "mean_basin_volumes_Å3": {"Ba": 30.1, "N": 18.8, "Te": 57.7}}, "ground_state": {"method": "r²SCAN+rVV10", "program": "our DFT code", "energy_above_hull_meV_per_atom": 89, "magnetic_order": "none"}, "run_times": {"this_property": ["Our DFT code, r²SCAN+rVV10 single point with Bader charges (7 atoms, 392 k-points): 27 s on 4 vCPUs (Intel Xeon)."]}}